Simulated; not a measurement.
{"formula": "RbTlSbF5", "space_group": "Cmcm", "property": "relaxed structure and formation energy", "method": {"name": "r²SCAN", "program": "our DFT code", "known_error": "On oxides and halides in our tests, it missed measured formation enthalpies by 0.07 eV per atom and volumes by 1% on average. Its competing phases and elements may have used any of our builds. Put on one zero, their energies agreed within 0.13 meV per atom in nine of ten, but about one magnetic run in fifty ended in another state."}, "notes": ["A learned potential took the relaxation's first steps, and DFT finished it. No distortion of lower symmetry was looked for, except any that an order of spins or orbitals brings, so the crystal may be unstable against one.", "The values with spin–orbit coupling rest on a further run, with no atom moved. All the others leave it out. In our tests on six compounds, our DFT code and VASP differed by 0.01 eV per atom on average in the coupling's effect on the formation energy.", "The hull is built from a list of measured and predicted phases of these elements, in the same method. Most of those were relaxed by a learned potential and then loosely by DFT, which in a few left the potential's cell as it was.", "Without spin–orbit coupling, which lowers free atoms of Tl, Pb, Bi and Po, the cohesive energy is too high.", "A label such as F1 counts that element's sites, in the structure's order.", "The formation energy is relative to bcc Rb, hcp Tl, rhombohedral Sb and F₂ molecules.", "Without spin–orbit coupling, the gap in r²SCAN of a halide of Tl or Pb is typically about 10% too narrow.", "With spin–orbit coupling a gap in r²SCAN is usually too narrow, so it needn't be nearer the real one than the gap without."], "values": {"formation_energy_eV_per_atom": -2.529, "energy_above_hull_meV_per_atom": 20, "cohesive_energy_eV_per_atom": 3.75, "band_gap_eV": 4.64, "gap_is_direct": true, "least_direct_gap_eV": 4.64, "density_g_per_cm3": 5.63, "volume_Å3_per_atom": 18.69, "magnetic_order": "none", "formation_energy_with_spin_orbit_eV_per_atom": -2.498, "band_gap_with_spin_orbit_eV": 4.43, "least_direct_gap_with_spin_orbit_eV": 4.43, "dimensions_of_bonding": 3, "is_polar": false, "nearest_neighbours_Å": {"Sb–F": 1.96, "Rb–F": 2.77, "Tl–F": 2.87}, "neighbours": {"Rb": "9 F (4 at 2.77, 1 at 2.82 and 4 at 3.24 Å)", "Tl": "10 F (4 at 2.87, 4 at 3.10 and 2 at 3.19 Å) [2 more F at 3.48 Å]", "Sb": "5 F (1 at 1.96 and 4 at 2.09 Å)", "F1": "1 Sb at 1.96 Å, 1 Rb at 2.82 Å and 2 Tl at 3.19 Å", "F2": "1 Sb at 2.09 Å, 2 Rb at 2.77 and 3.24 Å and 2 Tl at 2.87 and 3.10 Å"}, "shortest_distances_of_other_pairs_Å": {"Rb–Sb": 3.75, "Rb–Rb": 3.83, "Tl–Sb": 3.89}, "lowest_mixture_of_other_formulas": [{"formula": "RbTl3Sb2F10", "space_group": "Amm2", "share_of_atoms": 0.667, "formation_energy_eV_per_atom": -2.398, "structure_is_from": "our own calculations"}, {"formula": "Rb2SbF5", "space_group": "Cmcm", "share_of_atoms": 0.333, "formation_energy_eV_per_atom": -2.829, "structure_is_by_analogy": true}], "energy_above_that_mixture_meV_per_atom": 12}, "structure": {"cell": {"a": 6.347, "b": 13.572, "c": 6.943}, "sites": [["Rb", "4c", 0, 0.0594, 0.25], ["Tl", "4c", 0, 0.7454, 0.25], ["Sb", "4c", 0, 0.4116, 0.25], ["F", "4c", 0, 0.2672, 0.25], ["F", "16h", 0.2368, 0.3833, 0.048]], "relaxed_in": "r²SCAN", "before_relaxation": {"source": "a calculated one, made by putting other elements into a structure from the Materials Project or the Crystallography Open Database and relaxing it with the learned potential PET-OMat", "space_group": "Cmcm", "cell": {"a": 6.608, "b": 14.046, "c": 6.989}, "sites": [["Rb", "4c", 0, 0.0651, 0.25], ["Tl", "4c", 0, 0.7496, 0.25], ["Sb", "4c", 0, 0.4079, 0.25], ["F", "4c", 0, 0.2665, 0.25], ["F", "16h", 0.2305, 0.3832, 0.044]]}}, "notes_on_the_results": {"notes": ["Through its 10 F, Tl shares faces with 2 Sb, edges with 4 Tl and 2 Sb, and corners with 2 Tl. Through its 5 F, Sb shares faces with 2 Tl, and edges with 2 Tl. That count leaves out Rb.", "The crystal lies 20 meV per atom above another structure of this formula, one from our own calculations in space group Cmcm too but with its atoms arranged differently. That structure has a formation energy of −2.550 eV per atom and 18.8 Å³ per atom, and is listed with 16 atoms in its primitive cell. On its own mesh of k-points, that structure's gap is 4.3 eV in r²SCAN.", "No moments survive from a start with parallel spins.", "The band gap is direct, at Γ."]}, "run_times": {"relaxation_and_ground_state": ["The learned potential PET-MAD, first guess at the structure, which DFT may not use (16 atoms): 20 s on 4 vCPUs (AMD EPYC).", "Our DFT code, r²SCAN single point, 3 runs (16 atoms): from 8 s (3×3×3 k-mesh) to 29 s (144 k-points) on 4 vCPUs (Intel Xeon), summing to 57 s.", "Our DFT code, r²SCAN relaxation (16 atoms, 36 k-points, 7 steps): 24 s on 4 vCPUs (Intel Xeon).", "Our DFT code, r²SCAN single point with band energies (16 atoms, 36 k-points, bands at 62 k-points): 10 s on 16 vCPUs (Intel Xeon).", "Our DFT code, r²SCAN single point with band energies (16 atoms, 36 k-points, bands at 4 k-points): 9 s on 4 vCPUs (Intel Xeon).", "Our DFT code, r²SCAN+SOC single point with band energies, 2 runs (16 atoms, 3×3×3 k-mesh): 5 s (with a search for the band edges over many further k-points) and 20 s (bands at 10 k-points) on 16 vCPUs.", "Together these used 17 vCPU-minutes."]}}